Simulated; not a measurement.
{"material": "Fm-3m Rh(111) on R-3m PtCoO₂(0001)", "family": "joints between two conductors", "design": {"substrate": "PtCoO2", "film": "Rh", "fit": 1}, "method": "One abrupt interface between two stoichiometric slabs in vacuum, at 0 K, with the film strained to the substrate. Each crystal was relaxed beforehand in r²SCAN+rVV10 in VASP. The learned potential PET-MAD ranked its faces and endings, and with D3 chose the arrangement, and but for a ferromagnet set the film's thinning and inner displacements and each slab's far face, which DFT holds as they are. r²SCAN+rVV10 in our DFT code (PAW, 480 eV, dipole correction) relaxed up to 6 Å on each side of the interface, and the same atoms of each slab alone, for up to three pairs of endings. The values are those of the pair with the highest work of separation less what its two cuts cost in the potential.", "check_against_measurements": {"summary": "The works were compared with published values for 30 pairs. The 6 pairs of solid elements, whose values rest on estimated surface energies, were 0.27 J/m² off (root mean square), but the 24 of a metal on a carbide, nitride or boride, mostly measured as liquid drops and then raised by 28% (the median by which the solid metals' calculated surface energies exceed their liquids' measured surface tensions), were 1.3 J/m² too high on average, and their differences hardly beat predicting none (1.15 against 1.26 J/m²). The work functions of 41 faces, nearly all of elements, were 0.31 eV off, and 0.11 eV too low on average. Works between other compounds, and the distance, are unchecked. About a fifth of the library was added after this comparison: most of its magnets, ordered alloys and semimetals, every crystal of over 24 atoms, and those with Pr, Nd or a noble gas.", "properties": {"work of separation": {"bar": "missed, with an error in a change of 1.18 J/m², against a bar of 0.45 and 1.44 for predicting no change", "least_change_taken_as_resolved": "1.45 J/m²"}, "contact potential": {"bar": "missed, with an error in a change of 0.41 eV, against a bar of 0.30 and 0.82 for predicting no change", "least_change_taken_as_resolved": "0.45 eV"}}}, "warnings": ["Nothing tests whether the two crystals would react, or whether this interface could be grown. Other faces, endings or oxygen contents can give very different values."], "substrate": {"formula": "PtCoO2", "space_group": "R-3m", "lattice_lengths_A": [2.815, 2.815, 17.819], "face": "(0001)", "cells_in_the_ending": 1, "outer_planes_before_relaxing": "Pt, O at 2.0 Å, Co at 3.0 Å", "bare_work_function_eV": 5.27}, "film": {"formula": "Rh", "space_group": "Fm-3m", "lattice_lengths_A": [3.795, 3.795, 3.795], "face": "(111)", "cells_in_the_ending": 1, "outer_planes_before_relaxing": "Rh, Rh at 2.2 Å", "bare_work_function_eV": 5.09}, "fit": "1 cell of Rh(111) on 1 of PtCoO₂(0001), with [1-10] along [1-210], in 6.9 Å² and 14 atoms; the film is strained by +4.9% and +4.9% in the plane and −2.6% along its normal", "values": {"work_of_separation_J_per_m2": 5.85, "shortest_distance_across_A": 2.72, "contact_potential_eV": -0.18}, "standard_errors": {}, "definitions": {"work_of_separation_J_per_m2": "The energy to part the interface into two relaxed slabs, with the film still strained.", "shortest_distance_across_A": "The shortest distance between an atom of the substrate and one of the film.", "contact_potential_eV": "The film's work function less the substrate's, on the bare faces that join."}, "search": ["the learned potential PET-MAD, with D3's dispersion, relaxed 32 placings of 2 pairs of endings, and has a work of separation of 5.91 J/m² for this one", "PtCoO₂ ends, before relaxing and in one cell of its face, in Pt, O at 2.0 Å, Co at 3.0 Å"], "other_endings": [], "bonding": "shortest distance across 2.72 Å (Rh–Pt, the film's atom first); contacts within 1.17 times their covalent radii and 0.7 Å of both atoms' shortest: Rh–Pt 43.7 per nm² at 2.72–2.73 Å", "structure": {"cell_A": [[2.815, 0.0, 0.0], [-1.408, 2.438, 0.0], [0.0, 0.0, 35.84]], "symbols": "O Co O Pt O Co O Pt Rh Rh Rh Rh Rh Rh", "substrate_atoms": 8, "positions_from_the_learned_potential_A": [[1.41, 0.81, 6.64], [0.0, 1.62, 7.51], [-1.41, 2.44, 8.51], [1.41, 2.44, 10.48], [0.0, 0.0, 12.48], [1.41, 0.81, 13.45], [-0.0, 1.63, 14.4], [0.0, 1.62, 16.49], [0.0, 1.63, 29.2], [2.81, 0.0, 27.14], [1.41, 0.82, 25.03], [0.0, 1.63, 22.89], [0.0, 0.0, 20.75], [1.41, 0.82, 18.66]], "relaxed_positions_A": [[1.41, 0.81, 6.64], [0.0, 1.62, 7.51], [-1.41, 2.44, 8.51], [1.41, 2.44, 10.48], [-0.0, 0.0, 12.48], [1.41, 0.81, 13.45], [-0.0, 1.63, 14.41], [0.0, 1.63, 16.5], [0.01, 1.62, 29.22], [2.82, -0.0, 27.17], [1.42, 0.81, 25.05], [0.01, 1.63, 22.91], [0.01, 0.0, 20.77], [1.4, 0.82, 18.68]], "largest_force_eV_per_A": 0.014}, "run_times": ["structure search with the learned potential PET-MAD and D3 (14 atoms): 68 s on 16 vCPUs (AMD EPYC).", "r²SCAN+rVV10 relaxation of a slab in our DFT code, 3 runs (6 to 14 atoms): 15 to 36 s each on 16 vCPUs (AMD EPYC, Intel Xeon).", "r²SCAN+rVV10 single point of a slab in our DFT code, 3 runs (6 to 14 atoms): 8 to 20 s each on 16 vCPUs (AMD EPYC)."]}